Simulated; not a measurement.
{"formula": "SrYbI4", "space_group": "P2/m", "property": "Bader charges", "method": {"name": "r²SCAN+rVV10, with Bader's analysis of the density", "program": "our DFT code", "known_error": "In our tests on over 100 crystals, our DFT code's and VASP's mean charges of an element differed by 0.01 e in the median, and by about 0.3 e at most, in perchlorates, where our DFT code's match a calculation with all the electrons."}, "notes": ["A Bader charge is not an oxidation state: in a salt it's usually smaller, and in an alloy it also counts how the atoms share the space.", "Our own script averages the atoms' charges, and gives any maximum of the density on a bond between two like atoms of a non-metal or metalloid to those atoms.", "The values leave out spin–orbit coupling.", "The remaining notes are on the crystal's structure and ground state.", "r²SCAN binds trivalent Yb too weakly, by about 0.6 eV for each Yb atom beyond its usual error, and divalent YbCl₂ by 0.4, in our tests against measurement.", "r²SCAN puts ytterbium's filled 4f states too high, so the real gap may be much wider than r²SCAN's.", "The ground state's two gaps alone don't show whether spin–orbit coupling has inverted the bands.", "With spin–orbit coupling a gap in r²SCAN+rVV10 is usually too narrow, unless the bands are inverted, so it needn't be nearer the real one than the gap without."], "structure": {"cell": {"a": 7.48, "b": 4.565, "c": 7.965, "beta": 110.44}, "sites": [["Sr", "1a", 0, 0, 0], ["Yb", "1f", 0, 0.5, 0.5], ["I", "2m", 0.2531, 0, 0.7373], ["I", "2n", 0.2584, 0.5, 0.2663]], "relaxed_in": "r²SCAN+rVV10", "starting_structure": "a calculated one from the Alexandria database"}, "values": {"mean_charges_e": {"Sr": 1.53, "Yb": 1.49, "I": -0.75}, "mean_basin_volumes_Å3": {"Sr": 20.2, "Yb": 18.2, "I": 53.1}}, "ground_state": {"method": "r²SCAN+rVV10", "program": "our DFT code", "energy_above_hull_meV_per_atom": 16, "magnetic_order": "none"}, "run_times": {"this_property": ["Our DFT code, r²SCAN+rVV10 single point with Bader charges (6 atoms, 150 k-points): 31 s on 4 vCPUs (AMD EPYC)."]}}